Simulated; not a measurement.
{"material": "P-62m Pt₂Ge(10-10) on P4/mmm MnPd(110)", "family": "joints between two conductors", "design": {"substrate": "MnPd", "film": "Pt2Ge", "fit": 1}, "method": "One abrupt interface between two stoichiometric slabs in vacuum, at 0 K, with the film strained to the substrate. Indices are on the axes of each space group's standard setting. Each crystal was relaxed beforehand in r²SCAN+rVV10 in VASP. The learned potential PET-MAD ranked its faces and endings, and with D3 chose the arrangement, and but for magnetic metals and some other magnets set the film's thinning and inner displacements and each slab's far face, which DFT holds as they are. r²SCAN+rVV10 in our DFT code (PAW, 480 eV, dipole correction) relaxed up to 6 Å on each side of the interface, and the same atoms of each slab alone, for up to three pairs of endings. The values are those of the pair with the highest work of separation less the cost of its two cuts, which is the potential's less what the bare slabs gain in DFT.", "check_against_measurements": {"summary": "The works were compared with published values for 30 pairs. The 6 pairs of solid elements, whose values rest on estimated surface energies, were 0.27 J/m² off (root mean square), but the 24 of a metal on a carbide, nitride or boride, mostly measured as liquid drops and then raised by 28% (the median by which the solid metals' calculated surface energies exceed their liquids' measured surface tensions), were 1.3 J/m² too high on average, and their differences hardly beat predicting none (1.15 against 1.26 J/m²). The work functions of 41 faces, nearly all of elements, were 0.31 eV off, and 0.11 eV too low on average. Works between other compounds, and the distance, are unchecked. About a fifth of the library was added after this comparison: most of its magnets, ordered alloys and semimetals, every crystal of over 24 atoms, and those with Pr, Nd or a noble gas.", "properties": {"work of separation": {"bar": "missed, with an error in a change of 1.18 J/m², against a bar of 0.45 and 1.44 for predicting no change", "least_change_taken_as_resolved": "1.45 J/m²"}, "contact potential": {"bar": "missed, with an error in a change of 0.41 eV, against a bar of 0.30 and 0.82 for predicting no change", "least_change_taken_as_resolved": "0.45 eV"}}}, "warnings": ["r²SCAN often makes a magnetic metal's moments too large, as it may MnPd's.", "Nothing tests how far the two crystals would react in time, or whether this interface could be grown. Other faces, endings or oxygen contents can give very different values."], "caution": "Some of these results are doubtful; see the notes after them.", "substrate": {"formula": "MnPd", "space_group": "P4/mmm", "lattice_lengths_A": [2.842, 2.842, 3.6], "face": "(110)", "cells_in_the_ending": 1, "outer_planes_before_relaxing": "MnPd, MnPd at 2.0 Å", "on_the_relaxed_bare_face": "each element's outermost atom lies at a depth of 0.0 Å for Mn and 0.1 Å for Pd", "bare_work_function_eV": 4.21}, "film": {"formula": "Pt2Ge", "space_group": "P-62m", "lattice_lengths_A": [6.712, 6.712, 3.548], "face": "(10-10)", "cells_in_the_ending": 1, "outer_planes_before_relaxing": "PtGe, Pt at 0.6 Å, Pt₂Ge at 2.2 Å", "on_the_relaxed_bare_face": "each element's outermost atom lies at a depth of 0.0 Å for Ge and 0.1 Å for Pt", "note": "The lattice lengths are the unstrained crystal's, and the bare levels the strained film's.", "bare_work_function_eV": 5.05}, "fit": "3 cells of Pt₂Ge(10-10) on 5 of MnPd(110), with [0001] along [001], in 72.3 Å² and 114 atoms; the film is strained by +1.5% and −0.2% in the plane and −0.9% along its normal", "values": {"work_of_separation_J_per_m2": 3.34, "shortest_distance_across_A": 2.57, "contact_potential_eV": 0.84}, "standard_errors": {}, "definitions": {"work_of_separation_J_per_m2": "The energy to part the interface into two relaxed slabs, with the film still strained.", "shortest_distance_across_A": "The shortest distance between an atom of the substrate and one of the film.", "contact_potential_eV": "The film's work function less the substrate's, on the bare faces that join."}, "search": ["the learned potential PET-MAD, with D3's dispersion, relaxed 32 placings, and has a work of separation of 4.32 J/m² for this one", "MnPd ends, before relaxing and in one cell of its face, in MnPd, MnPd at 2.0 Å", "Pt₂Ge ends, before relaxing and in one cell of its face, in PtGe, Pt at 0.6 Å, Pt₂Ge at 2.2 Å", "MnPd's (110) is (100) on the fcc-like axes that are often used for it", "the potential has no spin, and was given V in place of Mn", "in the search, magnetic MnPd kept its bulk's structure throughout"], "other_endings": [], "bonding": "shortest distance across 2.57 Å (Pt–Mn, the film's atom first); contacts within 1.17 times their covalent radii and 0.7 Å of both atoms' shortest: Pt–Mn 19.4 per nm² at 2.57–3.05 Å, Ge–Pd 4.1 per nm² at 2.71–2.91 Å, Pt–Pd 19.4 per nm² at 2.75–2.95 Å, Ge–Mn 8.3 per nm² at 2.82–2.99 Å", "magnetism": ["bulk MnPd is antiferromagnetic, with 4.1 µB on Mn, which came lowest from 6 collinear starts in VASP's r²SCAN before it was relaxed, by 89 meV for each magnetic atom; longer and non-collinear orders weren't tried, and the real crystal's may differ", "in our DFT code's spheres, which differ from VASP's, its magnetic atoms nearest the interface have 4.0 to 4.1 µB on Mn, against 4.3 µB on Mn at the bare face; inside the slab they have 4.1 µB on Mn", "MnPd's cells are counted as magnetic ones, and its slab's moments needn't cancel", "with spins started as in the bulk, the joined cell has −0.3 µB, and its parts 0.0"], "moments_of_the_structures_atoms_bohr_magnetons": [-0.07, -4.31, 4.11, -0.02, -0.01, -4.1, 4.11, 0.02, -0.0, -4.08, 4.12, 0.12, -0.07, -4.31, 4.11, -0.02, -0.0, -4.1, 4.09, 0.0, 0.02, -4.05, 4.11, 0.08, -0.07, -4.31, 4.11, -0.02, -0.0, -4.08, 4.08, 0.0, 0.0, -4.06, 4.01, 0.11, -0.07, -4.31, 4.11, -0.02, 0.0, -4.08, 4.06, -0.01, 0.03, -4.0, 4.13, 0.09, -0.07, -4.31, 4.11, -0.02, 0.0, -4.1, 4.08, 0.01, 0.05, -4.1, 4.01, 0.08, -0.0, 0.0, -0.0, -0.0, -0.0, -0.0, -0.0, -0.0, -0.01, 0.01, -0.0, 0.0, -0.0, 0.01, -0.01, 0.09, -0.01, 0.09, -0.0, 0.0, 0.0, 0.0, -0.0, -0.0, -0.0, -0.0, -0.01, 0.0, -0.0, -0.02, 0.07, 0.02, -0.01, 0.1, -0.02, 0.16, 0.0, -0.0, 0.0, -0.0, -0.0, 0.0, 0.0, 0.0, 0.0, 0.0, 0.0, -0.01, -0.0, 0.01, -0.0, 0.14, -0.01, 0.15], "structure": {"cell_A": [[3.6, 0.0, 0.0], [0.0, 20.093, 0.0], [0.0, 0.0, 35.84]], "symbols": "Pd Mn Mn Pd Pd Mn Mn Pd Pd Mn Mn Pd Pd Mn Mn Pd Pd Mn Mn Pd Pd Mn Mn Pd Pd Mn Mn Pd Pd Mn Mn Pd Pd Mn Mn Pd Pd Mn Mn Pd Pd Mn Mn Pd Pd Mn Mn Pd Pd Mn Mn Pd Pd Mn Mn Pd Pd Mn Mn Pd Pt Ge Pt Pt Pt Ge Pt Ge Pt Pt Ge Pt Pt Pt Ge Pt Ge Pt Pt Ge Pt Pt Pt Ge Pt Ge Pt Pt Ge Pt Pt Pt Ge Pt Ge Pt Pt Ge Pt Pt Pt Ge Pt Ge Pt Pt Ge Pt Pt Pt Ge Pt Ge Pt", "substrate_atoms": 60, "positions_from_the_learned_potential_A": [[1.8, 0.0, 6.93], [0.0, 2.01, 6.93], [0.0, 0.0, 8.94], [1.8, 2.01, 8.94], [1.8, 0.0, 10.95], [0.0, 2.01, 10.95], [0.0, 0.0, 12.96], [1.8, 2.01, 12.96], [1.8, 0.0, 14.97], [0.0, 2.01, 14.97], [0.0, 0.0, 16.98], [1.8, 2.01, 16.98], [1.8, 4.02, 6.93], [0.0, 6.03, 6.93], [0.0, 4.02, 8.94], [1.8, 6.03, 8.94], [1.8, 4.02, 10.95], [0.0, 6.03, 10.95], [0.0, 4.02, 12.96], [1.8, 6.03, 12.96], [1.8, 4.02, 14.97], [0.0, 6.03, 14.97], [0.0, 4.02, 16.98], [1.8, 6.03, 16.98], [1.8, 8.04, 6.93], [0.0, 10.05, 6.93], [0.0, 8.04, 8.94], [1.8, 10.05, 8.94], [1.8, 8.04, 10.95], [0.0, 10.05, 10.95], [0.0, 8.04, 12.96], [1.8, 10.05, 12.96], [1.8, 8.04, 14.97], [0.0, 10.05, 14.97], [0.0, 8.04, 16.98], [1.8, 10.05, 16.98], [1.8, 12.06, 6.93], [0.0, 14.07, 6.93], [0.0, 12.06, 8.94], [1.8, 14.07, 8.94], [1.8, 12.06, 10.95], [0.0, 14.07, 10.95], [0.0, 12.06, 12.96], [1.8, 14.07, 12.96], [1.8, 12.06, 14.97], [0.0, 14.07, 14.97], [0.0, 12.06, 16.98], [1.8, 14.07, 16.98], [1.8, 16.07, 6.93], [0.0, 18.08, 6.93], [0.0, 16.07, 8.94], [1.8, 18.08, 8.94], [1.8, 16.07, 10.95], [0.0, 18.08, 10.95], [0.0, 16.07, 12.96], [1.8, 18.08, 12.96], [1.8, 16.07, 14.97], [0.0, 18.08, 14.97], [0.0, 16.07, 16.98], [1.8, 18.08, 16.98], [0.02, 12.93, 28.85], [1.83, 8.02, 28.91], [1.81, 10.59, 28.54], [0.03, 8.74, 27.23], [1.8, 13.17, 26.71], [0.01, 11.27, 26.94], [1.81, 10.25, 25.34], [2.65, 14.66, 25.03], [0.06, 12.42, 24.6], [0.04, 9.42, 23.27], [1.85, 11.25, 22.98], [1.82, 13.75, 22.85], [0.04, 12.14, 21.19], [1.82, 9.45, 21.11], [0.05, 14.72, 21.27], [0.0, 13.95, 18.95], [1.81, 12.04, 19.27], [0.01, 10.25, 19.02], [0.02, 6.23, 28.85], [1.83, 1.32, 28.91], [1.81, 3.9, 28.54], [0.03, 2.05, 27.23], [1.8, 6.47, 26.71], [0.01, 4.57, 26.94], [1.81, 3.55, 25.34], [2.65, 7.96, 25.03], [0.06, 5.72, 24.6], [0.02, 2.82, 23.23], [1.83, 4.62, 22.98], [1.82, 7.06, 22.81], [0.0, 6.04, 19.06], [1.8, 2.98, 21.07], [0.02, 7.56, 21.1], [1.8, 8.06, 18.79], [1.8, 4.22, 18.99], [3.6, 2.06, 18.99], [0.02, 19.63, 28.85], [1.83, 14.71, 28.91], [1.81, 17.29, 28.54], [0.03, 15.44, 27.23], [1.8, 19.86, 26.71], [0.01, 17.97, 26.94], [1.81, 16.95, 25.34], [2.65, 1.27, 25.03], [0.06, 19.12, 24.6], [0.08, 16.1, 23.41], [1.88, 18.1, 23.11], [1.8, 0.47, 22.84], [0.07, 18.77, 21.26], [1.86, 16.47, 21.33], [3.6, 1.14, 21.23], [1.8, 19.99, 18.92], [3.59, 18.03, 18.98], [1.81, 16.05, 18.76]], "relaxed_positions_A": [[1.8, 0.0, 6.93], [0.0, 2.01, 6.93], [0.0, 0.0, 8.94], [1.8, 2.01, 8.94], [1.8, 0.0, 10.95], [0.0, 2.01, 10.95], [0.0, 0.02, 13.0], [1.8, 2.01, 12.97], [1.8, 0.02, 15.02], [0.0, 2.02, 15.03], [0.01, 0.09, 17.2], [1.81, 2.06, 17.02], [1.8, 4.02, 6.93], [0.0, 6.03, 6.93], [0.0, 4.02, 8.94], [1.8, 6.03, 8.94], [1.8, 4.02, 10.95], [0.0, 6.03, 10.95], [0.0, 4.01, 12.97], [1.8, 6.02, 12.95], [1.8, 4.01, 14.96], [0.0, 6.03, 14.98], [0.0, 4.07, 17.0], [1.8, 6.04, 16.91], [1.8, 8.04, 6.93], [0.0, 10.05, 6.93], [0.0, 8.04, 8.94], [1.8, 10.05, 8.94], [1.8, 8.04, 10.95], [0.0, 10.05, 10.95], [0.0, 8.03, 12.97], [1.8, 10.03, 12.94], [1.8, 8.04, 14.95], [0.0, 10.04, 14.98], [0.0, 8.08, 17.04], [1.8, 10.08, 16.96], [1.8, 12.06, 6.93], [0.0, 14.07, 6.93], [0.0, 12.06, 8.94], [1.8, 14.07, 8.94], [1.8, 12.06, 10.95], [0.0, 14.07, 10.95], [0.0, 12.04, 12.94], [1.8, 14.07, 12.93], [1.8, 12.01, 14.9], [0.0, 14.03, 14.91], [0.0, 12.01, 16.99], [1.8, 13.98, 16.81], [1.8, 16.07, 6.93], [0.0, 18.08, 6.93], [0.0, 16.07, 8.94], [1.8, 18.08, 8.94], [1.8, 16.07, 10.95], [0.0, 18.08, 10.95], [0.0, 16.09, 12.95], [1.8, 18.11, 12.96], [1.8, 16.1, 14.91], [0.0, 18.11, 15.02], [0.0, 15.97, 16.87], [1.8, 18.15, 17.01], [0.01, 12.93, 28.89], [1.82, 8.02, 28.95], [1.8, 10.6, 28.57], [0.02, 8.75, 27.27], [1.79, 13.17, 26.74], [-0.0, 11.27, 26.98], [1.79, 10.25, 25.38], [2.63, 14.67, 25.07], [0.05, 12.42, 24.64], [0.04, 9.45, 23.34], [1.85, 11.26, 23.02], [1.82, 13.79, 22.89], [0.07, 12.16, 21.3], [1.82, 9.39, 21.2], [0.04, 14.74, 21.25], [-0.0, 13.87, 18.96], [1.81, 12.02, 19.36], [0.01, 10.26, 19.16], [0.01, 6.24, 28.89], [1.82, 1.32, 28.95], [1.8, 3.9, 28.57], [0.02, 2.05, 27.27], [1.79, 6.47, 26.74], [-0.0, 4.58, 26.98], [1.79, 3.56, 25.38], [2.63, 7.97, 25.07], [0.05, 5.72, 24.64], [0.04, 2.75, 23.33], [1.84, 4.63, 23.05], [1.79, 7.06, 22.85], [0.0, 6.01, 19.07], [1.82, 2.93, 21.23], [0.01, 7.56, 21.11], [1.8, 8.06, 18.87], [1.8, 4.3, 19.24], [3.61, 2.34, 19.1], [0.01, 19.63, 28.89], [1.82, 14.72, 28.95], [1.8, 17.29, 28.57], [0.02, 15.45, 27.27], [1.79, 19.87, 26.74], [-0.0, 17.97, 26.98], [1.79, 16.95, 25.38], [2.63, 1.27, 25.07], [0.05, 19.12, 24.64], [0.07, 16.08, 23.43], [1.87, 18.06, 23.13], [1.8, 0.44, 22.87], [0.06, 18.76, 21.2], [1.85, 16.5, 21.3], [3.6, 1.11, 21.21], [1.82, 20.11, 19.15], [3.59, 17.81, 19.0], [1.8, 15.97, 18.71]], "largest_force_eV_per_A": 0.067}, "notes_on_the_results": {"warnings": ["The joined cell has rearranged, moving an atom of Pt in Pt₂Ge by 2.2 Å, and another search could end elsewhere.", "The crystals have begun to react or mix, and the values include that. These atoms have lost at least half of their shortest bonds to their own crystal, and are bonded to the other: 1 Pt of Pt₂Ge (from Pt to Pd).", "In the joined cell, through much of the slab of Pt₂Ge, some distances between neighbours have changed by about 0.7 Å beyond any strain, so it may no longer have the structure that is named."]}, "run_times": ["structure search with the learned potential PET-MAD and D3 (114 atoms): 285 s on 16 vCPUs (AMD EPYC).", "r²SCAN+rVV10 relaxation of a slab in our DFT code, 3 runs (54 to 114 atoms): 108 to 3,646 s each on 16 vCPUs (AMD EPYC, Intel Xeon).", "r²SCAN+rVV10 single point of a slab in our DFT code (114 atoms): 215 s on 60 vCPUs (AMD EPYC).", "r²SCAN+rVV10 single point of a slab in our DFT code, 2 runs (54 to 60 atoms): 64 to 144 s each on 16 vCPUs (AMD EPYC, Intel Xeon)."]}